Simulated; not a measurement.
{"formula": "Cs2TlSbO4", "space_group": "I-4", "property": "band gap", "method": {"name": "HSE06, without phonons or spin–orbit coupling, but for the values that name the coupling", "program": "dft", "known_error": "In our tests on 31 oxides and halides of Zn, Cd, Ga, In, Ge, Sn or Sb, HSE06's gap was nearly always narrower than the measured one, by 0.55 eV on average."}, "notes": ["HSE06's band edges were sought on its k-mesh, at points where the ground state's bands lie at or near their edges, and where its own levels pointed to a narrower gap. So a place that symmetry doesn't fix is usually taken from those bands, and is only rough.", "The change that spin–orbit coupling makes to the gap is from HSE06 made self-consistent with it.", "Coordinates of k are in the reciprocal axes of the conventional cell."], "values": {"band_gap_eV": 3.61, "gap_type": "indirect", "valence_top_at": "zone-boundary point k = (0, 0, 1)", "conduction_bottom_at": "near k = (0, 0, 0.54)", "least_direct_gap_eV": 3.78, "least_direct_gap_at": "near k = (0, 0, 0.58)", "band_gap_with_spin_orbit_eV": 3.51, "least_direct_gap_with_spin_orbit_eV": 3.69}, "structure": {"cell": {"a": 6.886, "c": 8}, "sites": [["Cs", "2a", 0, 0, 0], ["Cs", "2c", 0, 0.5, 0.25], ["Tl", "2b", 0, 0, 0.5], ["Sb", "2d", 0, 0.5, 0.75], ["O", "8g", 0.1431, 0.323, 0.6178]], "relaxed_in": "r²SCAN+rVV10", "starting_structure": "a calculated one from the Alexandria database"}, "ground_state": {"method": "r²SCAN+rVV10", "program": "dft", "energy_above_hull_meV_per_atom": 81, "band_gap_eV": 2.93, "band_gap_with_spin_orbit_eV": 2.78, "magnetic_order": "none"}, "run_times": {"this_property": ["HSE06 single point with band energies, 2 runs (8 atoms): 10 s (3×3×3 k-mesh, bands at 4 k-points) and 15 s (4×4×4 k-mesh, bands at 2 k-points) on 16 vCPUs (Intel Xeon).", "HSE06+SOC single point with band energies (8 atoms, 3×3×3 k-mesh, bands at 4 k-points): 65 s on 16 vCPUs (Intel Xeon).", "Together these used 24 vCPU-minutes."]}}